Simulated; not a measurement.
{"formula": "C6H5N3O", "space_group": "P2_1/c", "property": "spin–orbit splittings at the band edges", "method": {"name": "r²SCAN with spin–orbit coupling", "program": "dft", "known_error": "In our tests on 11 semiconductors with no atom heavier than tellurium, r²SCAN's split-off energies were typically 5% under the measured ones (in Carrier and Wei, arXiv:cond-mat/0403409), while its gaps are usually too narrow, and its spin splittings have had only one test against measurement (Sakano et al., arXiv:1205.3005)."}, "notes": ["The bands, and so the gap, were made self-consistent with spin–orbit coupling, with no atom moved.", "The crystal has an inversion, which with time reversal keeps every level twofold, so no band's spins are split.", "Coordinates of k are in the reciprocal axes of the conventional cell.", "The remaining notes are on the crystal's structure and ground state.", "In a crystal of molecules, the gap in r²SCAN+rVV10 was typically 35 to 45% narrower than by G₀W₀ in our tests."], "structure": {"cell": {"a": 4.761, "b": 19.764, "c": 6.814, "beta": 117.01}, "sites": [["C", "4e", 0.0141, 0.1168, 0.0663], ["C", "4e", 0.1103, 0.6912, 0.2318], ["C", "4e", 0.1157, 0.1429, 0.2802], ["C", "4e", 0.1934, 0.0678, 0.0212], ["C", "4e", 0.3393, 0.692, 0.449], ["C", "4e", 0.4531, 0.5765, 0.0883], ["H", "4e", 0.11, 0.7203, 0.0978], ["H", "4e", 0.2337, 0.5578, 0.9568], ["H", "4e", 0.3975, 0.639, 0.7376], ["H", "4e", 0.3902, 0.5149, 0.3095], ["H", "4e", 0.4478, 0.2219, 0.9734], ["O", "4e", 0.135, 0.0414, 0.8405], ["N", "4e", 0.2643, 0.6474, 0.5703], ["N", "4e", 0.3864, 0.1219, 0.4571], ["N", "4e", 0.4616, 0.05, 0.2094]], "relaxed_in": "r²SCAN+rVV10", "starting_structure": "a measured one from the Crystallography Open Database"}, "values": {"r²SCAN_gap_without_the_coupling_eV": 3.44, "r²SCAN_gap_with_the_coupling_eV": 3.44, "valence_top_at": "zone-boundary point k = (0.5, 0, 0)", "conduction_bottom_at": "zone-boundary point k = (0.5, 0, 0)", "valence_spin_splitting_meV": 0, "valence_spin_splitting_coefficient_α_eV_Å": 0, "conduction_spin_splitting_meV": 0, "conduction_spin_splitting_coefficient_α_eV_Å": 0}, "ground_state": {"method": "r²SCAN+rVV10", "program": "dft", "energy_above_hull_meV_per_atom": 166, "magnetic_order": "none"}, "notes_on_the_results": {"notes": ["Without the coupling, neither edge is a threefold level that lies clear of the other bands, so no split-off energy is given."]}, "run_times": {"this_property": ["r²SCAN single point, 2 runs (60 atoms): 11 s (70 k-points) and 15 s (20 k-points) on 16 vCPUs.", "r²SCAN single point with band energies, 3 runs (60 atoms, 20 k-points): from 11 s (bands at 30 k-points) to 36 s (bands at 60 k-points) on 16 vCPUs, summing to 69 s.", "r²SCAN+SOC single point with band energies (60 atoms, 20 k-points, with a search for the band edges over many further k-points): 23 s on 16 vCPUs (AMD EPYC).", "Together these used 31 vCPU-minutes."]}}